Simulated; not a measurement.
{"formula": "Y2RhPt9", "space_group": "P4/mmm", "property": "orbital make-up of the electronic states", "method": {"name": "r²SCAN, with Löwdin's projections of the states", "program": "our DFT code", "known_error": "In our tests on 61 crystals, our DFT code and VASP agreed within 0.05 eV on a centre and 1 point on a share nine times in ten, but another choice of orbitals often changes a share by 10 to 60% of itself, and typically moves a centre by 0.1 eV, or by 0.3 for an early metal's d and 0.7 for a metal's p."}, "notes": ["Our DFT code projects the states on free atoms' orbitals, made orthogonal by Löwdin's method, and our own script averages over energy, so counts and shares are approximate.", "A shell's centre is the mean energy of the middle 80% of its filled states, over all its element's atoms, and its marks are the means around their 10% and 90% points. Its count includes its share of the bonds, so a formally empty shell has one too.", "Energies are from the Fermi level, and states are counted down to −12 eV, or −17 for Y 4d. A shell may have gaps between its marks, so its centre is a mean and needn't be a level. Weight in a distant band can pull a mark far out, and the centre too.", "Densities of states are of both spins, and are converged to about 5%, except beside narrow peaks and in dips. Those at the Fermi level are averaged over about 0.1 eV, so beside a steep edge they take in its tail.", "The rest of the states lies in shells that aren't named, such as most elements' outer s, or in no orbital, as between the atoms. Most metals' empty p shells aren't projected on, so their neighbours' counts and shares take in part of that weight.", "The d shell of Y is wide enough to take in part of the neighbours' states, so its weight in the filled states and at the Fermi level can be too high.", "These states are calculated without spin–orbit coupling, which would split Pt 5d.", "The remaining notes are on the crystal's structure and ground state.", "The magnetic orders were compared without spin–orbit coupling, which is strong on Rh, and can change which is lowest.", "r²SCAN can give a metal moments that are too large, or that the real one lacks, and can choose the wrong order."], "structure": {"cell": {"a": 4.033, "c": 12.185}, "sites": [["Y", "2g", 0, 0, 0.3299], ["Rh", "1a", 0, 0, 0], ["Pt", "1c", 0.5, 0.5, 0], ["Pt", "2e", 0, 0.5, 0.5], ["Pt", "2h", 0.5, 0.5, 0.3281], ["Pt", "4i", 0, 0.5, 0.1559]], "relaxed_in": "r²SCAN", "starting_structure": "a calculated one from the Alexandria database"}, "values": {"filled_shells": {"Y 4d": {"electrons_per_atom": 2.2, "centre_eV": -3.55, "lower_mark_eV": -5.8, "upper_mark_eV": -1.0}, "Rh 4d": {"electrons_per_atom": 8.2, "centre_eV": -2.63, "lower_mark_eV": -5.6, "upper_mark_eV": -0.4}, "Pt 5d": {"electrons_per_atom": 9.0, "centre_eV": -3.23, "lower_mark_eV": -5.4, "upper_mark_eV": -1.0}}, "states_at_the_fermi_level_per_eV_per_atom": 0.84, "mean_states_per_eV_per_atom_in_ranges_from_the_fermi_level": {"−1.5 to 0 eV": 0.98, "−0.3 to 0 eV": 0.93, "0 to 0.3 eV": 0.71, "0 to 1.5 eV": 0.38}, "shares_at_the_fermi_level_percent": {"Pt 5d": 72, "Rh 4d": 15, "Y 4d": 4, "the rest": 9}, "states_at_the_fermi_level_per_eV_per_atom_of_its_element": {"Y 4d": 0.21, "Rh 4d": 1.52, "Pt 5d": 0.8}}, "ground_state": {"method": "r²SCAN", "program": "our DFT code", "energy_above_hull_meV_per_atom": 61, "magnetic_order": "ferromagnetic"}, "notes_on_the_results": {"notes": ["Within 1.5 eV of the Fermi level the density of states, per eV and atom and averaged over about 0.1 eV, is highest (1.15) at the lower end of that range. Within 1.5 eV of the Fermi level it is lowest (0.084) at the upper end of that range."]}, "run_times": {"this_property": ["Our DFT code, r²SCAN single point with density of states, 2 runs (12 atoms, 1,536-point k-mesh for the density of states, spin-polarised): 37 s (243 k-points) and 43 s (845 k-points) on 16 vCPUs (AMD EPYC)."]}}